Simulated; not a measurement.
{"formula": "Ba2TiNbS6", "space_group": "R-3m", "property": "spin–orbit splittings at the band edges", "method": {"name": "r²SCAN with spin–orbit coupling", "program": "dft", "known_error": "In our tests on 11 semiconductors with no atom heavier than tellurium, r²SCAN's split-off energies were typically 5% under the measured ones (in Carrier and Wei, arXiv:cond-mat/0403409), while its gaps are usually too narrow, and its spin splittings have had only one test against measurement (Sakano et al., arXiv:1205.3005)."}, "notes": ["The bands, and so the gap, were made self-consistent with spin–orbit coupling, with no atom moved.", "The crystal has an inversion, which with time reversal keeps every level twofold, so no band's spins are split.", "Coordinates of k are in the reciprocal axes of the conventional cell."], "caution": "The crystal's structure or ground state is in some doubt; see the notes after the results.", "values": {"r²SCAN_gap_without_the_coupling_eV": 0.23, "r²SCAN_gap_with_the_coupling_eV": 0.2, "valence_top_at": "near k = (0.33, 0.33, 0.5)", "conduction_bottom_at": "zone-boundary point k = (0, 0, 1.5)", "valence_spin_splitting_meV": 0, "valence_spin_splitting_coefficient_α_eV_Å": 0, "conduction_split_off_energy_eV": 0.057, "conduction_spin_splitting_meV": 0, "conduction_spin_splitting_coefficient_α_eV_Å": 0}, "structure": {"cell": {"a": 6.875, "c": 34.123}, "sites": [["Ba", "6c", 0, 0, 0.1226], ["Ba", "6c", 0, 0, 0.2938], ["Ti", "6c", 0, 0, 0.4187], ["Nb", "3a", 0, 0, 0], ["Nb", "3b", 0, 0, 0.5], ["S", "18h", 0.1656, 0.8344, 0.2095], ["S", "18h", 0.1661, 0.8339, 0.6256]], "relaxed_in": "r²SCAN", "starting_structure": "a calculated one from the Alexandria database"}, "ground_state": {"method": "r²SCAN", "program": "dft", "energy_above_hull_meV_per_atom": 27, "magnetic_order": "none"}, "notes_on_the_results": {"notes": ["Without the coupling, the conduction edge at the zone-boundary point k = (0, 0, 1.5) has three levels within 20 meV. With it, the second pair of levels there lies 29 meV higher than the first, and the third 74 meV higher. That fits one threefold level which the crystal field has split, with a split-off energy of 57 meV, though the levels' orbitals weren't examined.", "Without the coupling, the valence edge isn't a threefold level that lies clear of the other bands, so it gets no split-off energy.", "The remaining notes are on the crystal's structure and ground state.", "Another structure of this formula, one from our own calculations in space group P-3m1, lies 27 meV per atom below the crystal.", "In r²SCAN, a gap as narrow as this crystal's is often half the real one, or less."]}, "run_times": {"this_property": ["r²SCAN+SOC single point with band energies (20 atoms, 32 k-points, with a search for the band edges over many further k-points): 17 s on 16 vCPUs (AMD EPYC)."]}}